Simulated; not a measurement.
{"formula": "LaYAu3", "space_group": "Cmcm", "property": "optical response and colour of a metal", "method": {"name": "r²SCAN", "program": "dft", "known_error": "In our tests on 21 metals, its reflectance near 633 nm missed the measured one by 4 percentage points in the median, but by 19 to 28 in copper, TiN and AuAl₂, and in an earlier test by 38 in VN."}, "notes": ["The spectrum is that of independent particles, without local fields or spin–orbit coupling. The free electrons' damping isn't calculated, but taken as 0.1 eV. The transitions between bands are smeared by 0.1 eV, and their lifetimes, which would smooth peaks and dips, are left out.", "A reflectance is a flat surface's at normal incidence, and the colour is that of its mirror reflection in daylight. They and ε are means over polarisations. The film is free-standing and has that mean ε, and the sunlight is AM1.5G. The sphere is far smaller than the wavelength, and a value for a range is a mean over photon energy.", "r²SCAN puts the filled d bands of Au too high, so any transitions from them begin too low, in a true metal by some tenths of an eV. r²SCAN misplaces the f levels of La, so the transitions from or to them are unreliable.", "The lowest plasmon is taken as the first energy at which ε₁ rises through zero with an ε₂ under 2, or under 5 if that zero is sharp. The strongest peak of energy loss can lie far higher. Over 8 eV ε₁ often grazes zero, so the plasmon can be many eV wide, and another zero could have counted. Its energy hasn't been tested against measurement."], "structure": {"cell": {"a": 3.788, "b": 28.526, "c": 4.504}, "sites": [["La", "4c", 0, 0.0735, 0.25], ["Y", "4c", 0, 0.7936, 0.25], ["Au", "4c", 0, 0.3758, 0.25], ["Au", "4c", 0, 0.4725, 0.25], ["Au", "4c", 0, 0.6872, 0.25]], "relaxed_in": "r²SCAN", "starting_structure": "a calculated one from the Alexandria database"}, "values": {"unscreened_plasma_energy_of_free_electrons_eV": 3.5, "least_unscreened_plasma_energy_over_polarisations_eV": 2.73, "polarisation_of_plasmon_and_onset": "along c", "lowest_plasmon_eV": 11.95, "interband_onset_eV": null, "reflectance_percent": {"450 nm": 44, "550 nm": 54, "633 nm": 62, "650 nm": 64}, "permittivity_at_633_nm": {"ε1": -7.3, "ε2": 9.9}, "interband_ε2": {"0.5 eV": 70, "0.75 eV": 51, "1 eV": 43, "1.25 eV": 30, "1.5 eV": 23, "2 eV": 9.7, "3 eV": 5.3, "5 eV": 7.0}, "plasmonic_quality_−ε1/ε2_at_633_nm": 0.74, "colour_CIELAB": {"L*": 79, "a*": 0, "b*": 11, "C*": 11}, "sunlight_absorbed_by_an_opaque_piece_percent": 38, "daylight_through_a_10_nm_film_percent": 40, "width_of_hyperbolic_range_eV": 0.0, "absorption_of_a_small_sphere_in_water_um2_per_um3": {"400 to 700 nm": 31, "700 to 1350 nm": 4.9}, "mean_interband_ε2_from_800_to_2500_nm": 42}, "ground_state": {"method": "r²SCAN", "program": "dft", "energy_above_hull_meV_per_atom": 1, "magnetic_order": "none"}, "notes_on_the_results": {"notes": ["The free electrons' plasma energy is 3.50 eV (3.6 along a, 2.7 along b and 4.0 along c). The plasmon is given for light polarised along c, where the crystal conducts best. That polarisation's ε₁ first rises through zero at 3.19 eV, but with an ε₂ of 6.1 that is too damped to count as a plasmon. The lowest zero that is sharp, or has little loss, is the plasmon at 11.95 eV.", "Up to 8 eV, the mean ε₂ of the transitions between bands has a local peak of 7.9 at 4.4 eV. For light polarised along c, the ε₂ of the transitions between bands is already over 1 at 0.3 eV, the lowest energy that is looked at, so no onset is given. A clear window, in which it stays under 1 just above the plasmon, is looked for only where the plasmon lies under 5 eV.", "At 633 nm, by axis, ε is −4.4 + 10i along a, −8.3 + 10i along b and −9.3 + 9.4i along c. Depending on the polarisation, it reflects 54% along a, 64% along b and 67% along c, a contrast of 14 points by the unrounded values.", "Between 0.5 and 5 eV, a small sphere of it in water absorbs with its most prominent peak at 2.82 eV, where its cross-section for each volume is 48 μm² per μm³ and ε is −1.8 + 4.2i for the polarisation that absorbs most. The sphere's plasmon needs ε₁ near −3.5 and a small ε₂.", "From 4.62 eV to 5.94 eV, ε₁ is negative for one polarisation and positive for another, and that is the widest of several such stretches. But to count as hyperbolic it has to be larger in size than ε₂ in both, and no such range is 0.05 eV wide. Within that stretch it comes nearest at 5.04 eV, where ε is −1.1 + 6.6i along a, 2.4 + 7.5i along b and 1.5 + 7.1i along c."]}, "run_times": {"this_property": ["r²SCAN single point with independent-particle optics (10 atoms, 384 k-points, 192-point k-mesh for the optics, 184 bands, k·p interpolation between the k-points): 2.6 min on 4 vCPUs (AMD EPYC)."]}}